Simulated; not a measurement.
{"formula": "CoSb2S2O4F12", "space_group": "P-1", "property": "lattice thermal conductivity", "of": {"temperature_K": 600}, "method": {"name": "the phonons' Boltzmann equation with three-phonon, four-phonon and isotope scattering but none by spins, and wave-like tunnelling between branches, on forces from r²SCAN+U+rVV10", "program": "The DFT code, phono3py 4.13 and FourPhonon 1.3, with our own scripts for the force constants", "known_error": "In our tests near 300 K, some in PBEsol, crystals that were too anharmonic for this method or had imaginary modes came out at 0.3 to 4 times the measured value."}, "notes": ["The forces are those of the ferromagnetic state that was calculated, at 0 K. Heat that the spins carry is left out, and so is their scattering of phonons. That scattering would lower the lattice's part, above all where the spins are disordered. In our test at 300 K, MnF₂, MnO and MnTe, and NiO and Fe₂O₃ with a U, came out at 0.7 to 1.4 times their measured conductivities, but Cr₂O₃ at 3.4 times.", "Wavevectors q are in the reciprocal axes of the conventional cell.", "The values leave out spin–orbit coupling.", "The remaining notes are on the crystal's structure and ground state.", "In our tests on five chlorides and bromides, the gap in r²SCAN with a U was up to 1.5 eV too narrow. We have tested no fluoride, whose gap may be several eV too narrow.", "r²SCAN+U+rVV10 can choose the wrong magnetic order, or give one to a crystal that really has none."], "caution": "Some of these results are doubtful; see the notes after them.", "structure": {"cell": {"a": 4.913, "b": 7.674, "c": 8.28, "alpha": 97.97, "beta": 90.69, "gamma": 97.92}, "sites": [["Co", "1a", 0, 0, 0], ["Sb", "2i", 0.4656, 0.7628, 0.2372], ["S", "2i", -0.0267, 0.6782, 0.7018], ["O", "2i", 0.1055, 0.7928, 0.8458], ["O", "2i", 0.2958, 0.2891, 0.342], ["F", "2i", 0.1957, 0.9132, 0.1896], ["F", "2i", 0.2639, 0.7022, 0.417], ["F", "2i", 0.2575, 0.5743, 0.1], ["F", "2i", 0.2641, 0.3805, 0.734], ["F", "2i", 0.3274, 0.0396, 0.6395], ["F", "2i", 0.3522, 0.1632, 0.9553]], "relaxed_in": "r²SCAN+U+rVV10 (U = 2.3 eV on Co)", "starting_structure": "a measured one from the Crystallography Open Database"}, "values": {"conductivity_W_per_m_K": null}, "ground_state": {"method": "r²SCAN+U+rVV10", "program": "dft", "energy_above_hull_meV_per_atom": 20, "magnetic_order": "ferromagnetic", "kind_of_order_is_decided_in_this_method": false}, "notes_on_the_results": {"notes": ["The conductivity isn't settled, since at 600 K the calculated widths of its phonons are on average 55.7% of their frequencies, counting none as over 100%, and we trust this perturbation theory only up to 8%. Without four-phonon scattering, whose calculated rates are unsure once they are so high, the mean width would be 9.7%. The fitted force constants give no imaginary phonon.", "Much of the heat would pass by tunnelling between modes, which this method overestimates in a crystal of weakly bound layers, chains or molecules. The solution itself came to 1.61 W/(m K), as a mean over directions. That and the figures below may be far off, and count as no values. In our tests, crystals that were too anharmonic mostly came out at 0.4 to 0.9 times their measured conductivities, but CuI at 4 times. The force constants were fitted to the forces in 142 randomly displaced supercells, with Born charges found by perturbation theory with PBEsol+U, on the crystal as relaxed in that, with a U of 3.32 eV on Co.", "By direction, the solution came to 2.59 W/(m K) along a, 1.05 along b and 1.21 along c, and its principal values are 0.56, 1.35 and 2.93. The lowest lies 45° from c. The lowest isn't settled, since much of it is tunnelling between modes, which this method overestimates across weakly bound layers or chains. The middle principal value, 1.35, may be too high, since 98% of it is tunnelling between modes, which this method overestimates across weakly bound chains or molecules.", "The heat capacity is 2.62 MJ/(m³ K). In displacements as large as classical thermal motion's, the cubic forces are 23% of the harmonic ones. The strongest bonds set that figure, which says little of a loosely held atom. Over all the modes, most of which carry little heat, the phonons' widths are on average 55.7% of their frequencies, and would be 9.7% without four-phonon scattering. Four-phonon collisions make 74% of the scattering of those that carry the heat.", "Half of the heat is carried by phonons below 32 cm⁻¹, and nine tenths below 555, in a spectrum that reaches 1328 and whose widest gap runs from 698 to 1124. Half is carried by free paths of over 0.31 nm, in modes that hold 0.88% of the heat capacity. Half is carried by phonons that are faster than 1.3 km/s, and half by those that live longer than 0.24 ps. These medians follow whichever modes still carry the heat, so more scattering can raise them.", "By frequency, in steps of 100 cm⁻¹ from zero, the shares of the heat are 67, 3, 7, 6, 0, 8 and 9%. By branch, counted from the lowest at each wavevector, the first 6 carry 15, 22, 21, 4, 1 and 1%, and the other 57 together 36%.", "These are the 8 modes with the largest shares of the heat on this mesh of 315 wavevectors, each with its number of equivalent wavevectors, its frequency, speed and lifetime, and their joint share: branch 3 at q = (1/9, 0, 0), ×2, 24 cm⁻¹, 3.1 km/s, 0.84 ps, 4.3%; branch 2 at q = (0, 0, 1/5), ×2, 12 cm⁻¹, 1.7 km/s, 2.0 ps, 3.3%; branch 3 at q = (0, 1/7, 0), ×2, 18 cm⁻¹, 2.9 km/s, 0.93 ps, 3.1%; branch 3 at q = (0, 0, 1/5), ×2, 18 cm⁻¹, 2.4 km/s, 0.86 ps, 2.8%; branch 2 at q = (0, 1/7, 0), ×2, 10 cm⁻¹, 1.8 km/s, 1.9 ps, 2.5%; branch 1 at q = (0, 0, 1/5), ×2, 9 cm⁻¹, 1.2 km/s, 2.0 ps, 1.7%; branch 1 at q = (1/9, 0, 0), ×2, 9 cm⁻¹, 1.3 km/s, 1.7 ps, 1.6%; branch 2 at q = (1/9, −1/7, 0), ×2, 13 cm⁻¹, 1.6 km/s, 1.1 ps, 1.3%. The modes nearest Γ also stand for the longer waves that the mesh misses, so their shares, and those of the lowest frequencies, depend on the mesh. The four-phonon rates are sampled at random, so the lifetime and share of a mode that is scattered mostly that way can be far off.", "It would be 11% higher without four-phonon scattering, the same with one isotope of each element, and the same by relaxation times. Tunnelling between modes gives 98% of it, or 1.6 W/(m K), which is left out of the shares of the heat above. In grains of 100 nm, whose walls scatter every phonon, it is 1.61 W/(m K), or 100% as much. Of the heat in those grains, tunnelling aside, half is carried below 33 cm⁻¹ and nine tenths below 556, and the lowest three branches carry 57%. Tunnelling isn't calculated again for the mean values without four-phonon scattering, with one isotope of each element and in grains, but is held at 1.6 W/(m K).", "By the fitted force constants, the lowest optical mode at Γ is 40 cm⁻¹, with 46% of its kinetic energy on Sb and 38% on F; and the lowest mode of the waves that double the cell, at q = (0, 0, 1/2), is 19 cm⁻¹, moving the atoms mostly along b, with 36% of its kinetic energy on Sb, 35% on F and 10% on Co. Under 40 cm⁻¹ the fit can be off by tens of cm⁻¹, and can hide a weak instability.", "At 600 K its phonons are strongly damped. Heat then also shifts their frequencies, which is left out, and can change the value by a third or more. The widths and the four-phonon share may be too high, and the conductivity too low, since the crystal has stiff bonds, with phonons up to 1328 cm⁻¹, and where such bonds swing, as in a molecular ion, this method can overstate four-phonon scattering.", "In its harmonic spectrum, by frozen waves, a mode at Γ or on the zone's boundary is too soft, beside the calculation's noise, to be sure of its frequency or that it's real.", "The remaining notes are on the crystal's structure and ground state.", "Its volume ends 7% smaller than in the measured structure from which it began. The calculation leaves out thermal and zero-point expansion.", "The magnetic order is undecided, since the lowest states are too close to rank with confidence."]}, "run_times": {"this_property": ["Drawing of randomly displaced supercells: 3 s on 4 vCPUs (Intel Xeon).", "r²SCAN+U+rVV10 single point, 146 runs (spin-polarised): from 22 s (63 atoms, 4 k-points) to 7.0 min (105 atoms, 6 k-points) on 16 vCPUs (AMD EPYC), summing to 3.3 h.", "PBEsol+U single point, 4 runs (21 atoms, spin-polarised): from 12 s (18 k-points, light settings) to 19 s (36 k-points) on 4 vCPUs (AMD EPYC), summing to 61 s.", "PBEsol+U search for the lowest filling of the orbitals, 2 runs (21 atoms, spin-polarised, light settings): 13 s (8 k-points) and 63 s (12 k-points) on 4 vCPUs (AMD EPYC).", "PBEsol+U relaxation, 3 runs (21 atoms, spin-polarised): from 9 s (32 k-points, 2 steps) to 46 s (36 k-points, 12 steps) on 16 vCPUs (AMD EPYC), summing to 87 s.", "PBEsol+U single point with band energies, 2 runs (21 atoms, 120 k-points, spin-polarised): 20 s (bands at 31 k-points) and 34 s (bands at 108 k-points) on 16 vCPUs (AMD EPYC).", "PBEsol+U DFPT permittivity and Born charges with their ground state (21 atoms, 32 k-points, spin-polarised): 3.5 min on 16 vCPUs (AMD EPYC).", "phono3py and FourPhonon, phonon Boltzmann transport with three-phonon scattering and randomly sampled four-phonon processes, after a fit of force constants to given forces (21 atoms, 315 three-phonon q-points): 15 min on 16 vCPUs (Intel Xeon).", "Together these used 59 vCPU-hours."]}}